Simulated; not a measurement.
{"formula": "Nb2B3", "space_group": "Cmcm", "property": "phonon spectrum", "method": {"name": "harmonic phonons by finite displacements in r²SCAN", "program": "The DFT code for the forces and phonopy 4.13 for the interpolation, with our own scripts for the force constants and sums", "known_error": "In our tests on crystals that r²SCAN makes metals without moments, the entropy at 298 K was typically 2% from the measured one and at worst 13% too low (13 crystals), the highest optical frequency at Γ, without any longitudinal shift, typically 4% and at worst 14% (14), and the zone's boundary wasn't tested."}, "notes": ["The force constants are from frozen waves at 8 distinct wavevectors, on a superlattice that is at least 6 Å across.", "The electrons are smeared by 0.15 eV, which weakens any anomaly that comes from the Fermi surface.", "On a superlattice under 10 Å across the displacements may be off by 5% or more, since it has few of the long waves on which they rest.", "The sums over the modes are given whether or not the crystal survives to each temperature, and leave out anharmonicity, thermal expansion and the electrons' part.", "The k-points can move a metal's low modes far: in our tests a denser mesh raised one by half in one metal, and made a large imaginary one real in another.", "An instability that the Fermi surface causes between the calculated wavevectors could be missed, as could a weak one to a uniform strain.", "The Debye temperature is that of a Debye spectrum with the same mean frequency, and can lie far from the usual one, which rests on the sound waves.", "The dispersion's lines are in the reciprocal axes of the conventional cell, and run from Γ up to the wave that doubles the primitive cell. A point with * is interpolated, which is least sure for the lowest branches, and can make a real mode imaginary. On a superlattice under 10 Å across, a low mode with * can be off by half or more, as one was in our test of HfVGe.", "Wavevectors q are in the reciprocal axes of the conventional cell."], "structure": {"cell": {"a": 3.308, "b": 19.487, "c": 3.128}, "sites": [["Nb", "4c", 0, 0.0689, 0.25], ["Nb", "4c", 0, 0.7975, 0.25], ["B", "4c", 0, 0.3844, 0.25], ["B", "4c", 0, 0.477, 0.25], ["B", "4c", 0, 0.6652, 0.25]], "relaxed_in": "r²SCAN", "starting_structure": "a calculated one from the Materials Project"}, "values": {"has_imaginary_modes": false, "highest_frequency_cm-1": 785, "optical_frequencies_at_gamma_cm-1": [159, 165, 166, 175, 218, 223, 228, 237, 270, 442, 448, 471, 504, 505, 510, 517, 536, 543, 556, 562, 584, 659, 694, 701, 757, 760, 784], "frequencies_at_zone_boundary_cm-1": {"q = (1, 0, 0)": [89, 92, 97, 98, 140, 145, 198, 202, 215, 216, 260, 275, 447, 454, 480, 501, 501, 506, 523, 541, 542, 553, 567, 574, 668, 694, 701, 750, 763, 785], "q = (1/2, 1/2, 0)": [176, 194, 201, 206, 208, 216, 229, 232, 235, 237, 247, 250, 441, 441, 462, 468, 483, 550, 551, 582, 582, 595, 609, 616, 670, 702, 710, 739, 753, 765], "q = (1/2, 1/2, 1/2)": [190, 190, 223, 223, 236, 236, 242, 242, 246, 246, 273, 273, 485, 485, 534, 534, 560, 560, 580, 580, 608, 608, 637, 637, 673, 673, 710, 710, 750, 750], "q = (0, 0, 1/2)": [198, 198, 199, 199, 223, 223, 226, 226, 247, 247, 280, 280, 486, 486, 526, 526, 538, 538, 546, 546, 549, 549, 664, 664, 683, 683, 728, 728, 756, 756], "q = (1, 0, 1/2)": [201, 201, 205, 205, 216, 216, 222, 222, 245, 245, 280, 280, 484, 484, 524, 524, 541, 541, 548, 548, 548, 548, 659, 659, 682, 682, 727, 727, 756, 756]}, "dispersion_cm-1": {"(ζ, 0, 0)": {"ζ = 0": [0, 0, 0, 159, 165, 166, 175, 218, 223, 228, 237, 270, 442, 448, 471, 504, 505, 510, 517, 536, 543, 556, 562, 584, 659, 694, 701, 757, 760, 784], "ζ = 1/2*": [176, 194, 201, 206, 208, 216, 229, 232, 234, 240, 246, 250, 441, 441, 463, 468, 483, 550, 551, 582, 582, 595, 609, 617, 670, 702, 710, 739, 753, 765], "ζ = 1": [89, 92, 97, 98, 140, 145, 198, 202, 215, 216, 260, 275, 447, 454, 480, 501, 501, 506, 523, 541, 542, 553, 567, 574, 668, 694, 701, 750, 763, 785]}, "(0, ζ, 0)": {"ζ = 0": [0, 0, 0, 159, 165, 166, 175, 218, 223, 228, 237, 270, 442, 448, 471, 504, 505, 510, 517, 536, 543, 556, 562, 584, 659, 694, 701, 757, 760, 784], "ζ = 1/2*": [48, 49, 75, 133, 134, 189, 191, 195, 217, 220, 254, 272, 444, 451, 475, 503, 503, 508, 521, 538, 543, 555, 565, 579, 663, 694, 701, 754, 762, 785], "ζ = 1": [89, 92, 97, 98, 140, 145, 198, 202, 215, 216, 260, 275, 447, 454, 480, 501, 501, 506, 523, 541, 542, 553, 567, 574, 668, 694, 701, 750, 763, 785]}, "(0, 0, ζ)": {"ζ = 0": [0, 0, 0, 159, 165, 166, 175, 218, 223, 228, 237, 270, 442, 448, 471, 504, 505, 510, 517, 536, 543, 556, 562, 584, 659, 694, 701, 757, 760, 784], "ζ = 1/4*": [137, 142, 184, 191, 194, 197, 199, 227, 239, 247, 251, 267, 461, 477, 511, 522, 525, 535, 539, 542, 545, 546, 557, 594, 654, 699, 722, 744, 759, 769], "ζ = 1/2": [198, 198, 199, 199, 223, 223, 226, 226, 247, 247, 280, 280, 486, 486, 526, 526, 538, 538, 546, 546, 549, 549, 664, 664, 683, 683, 728, 728, 756, 756]}}, "density_of_states": {"bin_width_cm-1": 40, "percent_of_modes": [0, 0, 1, 2, 9, 17, 11, 0, 0, 0, 0, 6, 7, 13, 11, 3, 4, 6, 8, 3]}, "mean_frequency_cm-1": 447, "mean_frequency_by_element_cm-1": {"Nb": 225, "B": 595}, "debye_temperature_of_the_mean_frequency_K": 857, "widest_gap_cm-1": 161, "branch_groups": [{"branches": 12, "range_cm-1": [0, 280], "kinetic_energy_percent": {"Nb": 97}}, {"branches": 18, "range_cm-1": [441, 785], "kinetic_energy_percent": {"B": 98}}], "zero_point_energy_meV_per_atom": 83.1, "vibrational_free_energy_meV_per_atom": {"50 K": 83, "100 K": 82, "200 K": 77, "298 K": 66, "600 K": -1, "1000 K": -142}, "vibrational_entropy_J_per_K_mol_atoms": {"50 K": 0.3, "100 K": 2.2, "200 K": 8.0, "298 K": 13.8, "600 K": 27.8, "1000 K": 39.7}, "isochoric_heat_capacity_J_per_K_mol_atoms": {"50 K": 1.0, "100 K": 5.1, "200 K": 12.2, "298 K": 16.9, "600 K": 22.3, "1000 K": 23.9}, "isochoric_specific_heat_at_298_K_J_per_g_K": 0.388, "mean_on_site_force_constant_N_per_m": {"Nb": 299, "B": 233}, "rms_displacement_along_one_axis_at_298_K_Å": {"Nb": 0.045, "B": 0.06}, "rms_displacement_along_one_axis_at_0_K_Å": {"Nb": 0.029, "B": 0.053}, "rms_displacement_by_axis_at_298_K_Å": {"Nb": {"a": 0.048, "b": 0.044, "c": 0.044}, "B": {"a": 0.062, "b": 0.059, "c": 0.057}}}, "ground_state": {"method": "r²SCAN", "program": "dft", "energy_above_hull_meV_per_atom": 0, "magnetic_order": "none"}, "notes_on_the_results": {"notes": ["The zone's boundary is listed only where a wave doubles the cell. The softest mode there has 84% of its kinetic energy on Nb and 16% on B, and moves the atoms mostly along c."]}, "run_times": {"this_property": ["r²SCAN single point (10 atoms, 768 k-points): 10 s on 4 vCPUs (AMD EPYC).", "r²SCAN single point, 61 runs: from 8 s (10 atoms, 768 k-points) to 1.9 min (40 atoms, 192 k-points) on 16 vCPUs, summing to 35 min.", "phonopy, phonon spectrum and thermal properties from given force constants (10 atoms): 2 s on 4 vCPUs (Intel Xeon).", "phonopy, phonon density of states from given force constants (10 atoms): 2 s on 4 vCPUs (Intel Xeon).", "phonopy, phonon dispersion from given force constants (10 atoms): 1 s on 4 vCPUs (Intel Xeon).", "Together these used 9.4 vCPU-hours."]}}